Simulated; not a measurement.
{"formula": "C12H22BN", "space_group": "P2_1", "property": "orbital make-up of the electronic states", "method": {"name": "r²SCAN+rVV10, with Löwdin's projections of the states", "program": "our DFT code", "known_error": "In our tests on 61 crystals, our DFT code and VASP agreed within 0.05 eV on a centre and 1 point on a share nine times in ten, but another choice of orbitals often changes a share by 10 to 60% of itself, and typically moves a centre by 0.1 eV, or by 0.3 for an early metal's d and 0.7 for a metal's p."}, "notes": ["Our DFT code projects the states on free atoms' orbitals, made orthogonal by Löwdin's method, and our own script averages over energy, so counts and shares are approximate.", "A shell's centre is the mean energy of the middle 80% of its filled states, over all its element's atoms, and its marks are the means around their 10% and 90% points. Its count includes its share of the bonds, so a formally empty shell has one too.", "What a shell has below the lowest energy that is counted, as in the 2s bands of N, O and F, is left out, so its count can be short.", "Energies are from the valence-band top, and states are counted down to −12 eV. A shell may have gaps between its marks, so its centre is a mean and needn't be a level. Weight in a distant band can pull a mark far out, and the centre too.", "The shares of the highest filled and the lowest empty state are means over any states that are degenerate with them. Those within 0.3 eV can differ, since a flatter band nearby can outweigh that state.", "The rest of the states lies in shells that aren't named, such as most elements' outer s, or in no orbital, as between the atoms.", "The remaining notes are on the crystal's structure and ground state.", "In a crystal of molecules, the gap in r²SCAN+rVV10 was typically 35 to 45% narrower than by G₀W₀ in our tests."], "values": {"filled_shells": {"C 2p": {"electrons_per_atom": 3.0, "centre_eV": -3.59, "lower_mark_eV": -8.0, "upper_mark_eV": -1.1}, "H 1s": {"electrons_per_atom": 0.8, "centre_eV": -3.76, "lower_mark_eV": -8.9, "upper_mark_eV": -0.6}, "B 2p": {"electrons_per_atom": 2.5, "centre_eV": -0.77, "lower_mark_eV": -3.8, "upper_mark_eV": -0.1}, "N 2p": {"electrons_per_atom": 3.4, "centre_eV": -4.73, "lower_mark_eV": -8.9, "upper_mark_eV": -1.2}}, "shares_within_0.3_eV_of_the_valence_band_top_percent": {"H 1s": 46, "B 2p": 37, "C 2p": 15, "N 2p": 1, "the rest": 1}, "shares_within_0.3_eV_of_the_conduction_band_bottom_percent": {"H 1s": 39, "C 2p": 19, "N 2p": 1, "B 2p": 1, "the rest": 39}, "shares_of_the_highest_filled_state_percent": {"H 1s": 45, "B 2p": 35, "C 2p": 18, "N 2p": 1, "the rest": 1}, "shares_of_the_lowest_empty_state_percent": {"H 1s": 42, "C 2p": 17, "B 2p": 1, "the rest": 39}}, "structure": {"cell": {"a": 6.156, "b": 12.481, "c": 7.324, "beta": 111.33}, "sites": [["C", "2a", 0.0009, 0, 0.2167], ["C", "2a", 0.05, 0.6055, 0.6954], ["C", "2a", 0.0818, 0.3958, 0.7142], ["C", "2a", 0.1401, 0.8407, 0.4226], ["C", "2a", 0.1809, 0.1672, 0.3676], ["C", "2a", 0.2177, 0.336, 0.9031], ["C", "2a", 0.2344, 0.6188, 0.0435], ["C", "2a", 0.2601, 0.6556, 0.8546], ["C", "2a", 0.2693, 0.9916, 0.2811], ["C", "2a", 0.33, 0.426, 0.044], ["C", "2a", 0.3309, 0.8757, 0.3471], ["C", "2a", 0.359, 0.0771, 0.4415], ["H", "2a", 0.0871, 0.5866, 0.5637], ["H", "2a", 0.1075, 0.6673, 0.0782], ["H", "2a", 0.0942, 0.8954, 0.8885], ["H", "2a", 0.0996, 0.2915, 0.9557], ["H", "2a", 0.121, 0.7536, 0.4237], ["H", "2a", 0.1437, 0.4849, 0.316], ["H", "2a", 0.1467, 0.0538, 0.8688], ["H", "2a", 0.1793, 0.8689, 0.5727], ["H", "2a", 0.1994, 0.4153, 0.6375], ["H", "2a", 0.1934, 0.2288, 0.4767], ["H", "2a", 0.2018, 0.207, 0.2415], ["H", "2a", 0.2607, 0.7429, 0.845], ["H", "2a", 0.3229, 0.0127, 0.1594], ["H", "2a", 0.3242, 0.8267, 0.2212], ["H", "2a", 0.3449, 0.2799, 0.8858], ["H", "2a", 0.3959, 0.6182, 0.1711], ["H", "2a", 0.3523, 0.0458, 0.5793], ["H", "2a", 0.3934, 0.4039, 0.1984], ["H", "2a", 0.4234, 0.6263, 0.8459], ["H", "2a", 0.473, 0.4619, 0.0104], ["H", "2a", 0.506, 0.8679, 0.4581], ["H", "2a", 0.4611, 0.6008, 0.5313], ["B", "2a", 0.0033, 0.983, 0.8485], ["N", "2a", 0.1375, 0.5073, 1.007]], "relaxed_in": "r²SCAN+rVV10", "starting_structure": "a measured one from the Crystallography Open Database"}, "ground_state": {"method": "r²SCAN+rVV10", "program": "our DFT code", "energy_above_hull_meV_per_atom": 146, "magnetic_order": "none"}, "notes_on_the_results": {"notes": ["The remaining notes are on the crystal's structure and ground state.", "Its volume ends 6% smaller than in the measured structure from which it began. The calculation leaves out thermal and zero-point expansion."]}, "run_times": {"this_property": ["Our DFT code, r²SCAN+rVV10 single point with density of states (72 atoms, 60 k-points, 400-point k-mesh for the density of states): 2.5 min on 16 vCPUs (AMD EPYC)."]}}